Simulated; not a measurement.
{"formula": "YRu2Al10", "space_group": "Cmcm", "property": "Bader charges", "method": {"name": "r²SCAN, with Bader's analysis of the density", "program": "our DFT code", "known_error": "In our tests on over 100 crystals, our DFT code's and VASP's mean charges of an element differed by 0.01 e in the median, and by about 0.3 e at most, in perchlorates, where our DFT code's match a calculation with all the electrons."}, "notes": ["Sites are numbered by element in the order of the structure's list, and are given only where an element's atoms differ by 0.05 e or more.", "A Bader charge is not an oxidation state: in a salt it's usually smaller, and in an alloy it also counts how the atoms share the space.", "Our own script averages the atoms' charges, and gives any maximum of the density on a bond between two like atoms of a non-metal or metalloid to those atoms.", "Electrons between the atoms, as in an electride, count as an atom's unless the density has a maximum there."], "values": {"mean_charges_e": {"Y": 1.59, "Ru": -5.41, "Al": 0.92}, "charges_of_unlike_sites_e": {"Al1": 1.26, "Al2": 0.82, "Al3": 0.88, "Al4": 0.7, "Al5": 0.96}, "mean_basin_volumes_Å3": {"Y": 15.7, "Ru": 37.8, "Al": 11.8}}, "structure": {"cell": {"a": 9.028, "b": 10.202, "c": 9.081}, "sites": [["Y", "4c", 0, 0.1269, 0.25], ["Ru", "8d", 0.25, 0.25, 0], ["Al", "8e", 0.2263, 0, 0], ["Al", "8f", 0, 0.158, 0.6002], ["Al", "8f", 0, 0.3769, 0.0499], ["Al", "8g", 0.1498, 0.6305, 0.25], ["Al", "8g", 0.2252, 0.3646, 0.25]], "relaxed_in": "r²SCAN", "starting_structure": "a calculated one from the Materials Project"}, "ground_state": {"method": "r²SCAN", "program": "our DFT code", "energy_above_hull_meV_per_atom": 0, "magnetic_order": "none"}, "run_times": {"this_property": ["Our DFT code, r²SCAN single point with Bader charges (26 atoms, 240 k-points): 39 s on 16 vCPUs (AMD EPYC)."]}}